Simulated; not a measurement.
{"formula": "Ni2PdSe4", "space_group": "P-1", "property": "optical response and colour of a metal", "method": {"name": "r²SCAN", "program": "dft", "known_error": "In our tests on 21 metals, its reflectance near 633 nm missed the measured one by 4 percentage points in the median, but by 19 to 28 in copper, TiN and AuAl₂, and in an earlier test by 38 in VN."}, "notes": ["The spectrum is that of independent particles, without local fields or spin–orbit coupling. The free electrons' damping isn't calculated, but taken as 0.1 eV. The transitions between bands are smeared by 0.1 eV, and their lifetimes, which would smooth peaks and dips, are left out.", "A reflectance is a flat surface's at normal incidence, and the colour is that of its mirror reflection in daylight. They and ε are means over polarisations. The film is free-standing and has that mean ε, and the sunlight is AM1.5G. The sphere is far smaller than the wavelength, and a value for a range is a mean over photon energy.", "The lowest plasmon is taken as the first energy at which ε₁ rises through zero with an ε₂ under 2, or under 5 if that zero is sharp. The strongest peak of energy loss can lie far higher. Over 8 eV ε₁ often grazes zero, so the plasmon can be many eV wide, and another zero could have counted. Its energy hasn't been tested against measurement."], "structure": {"cell": {"a": 3.921, "b": 5.986, "c": 6.141, "alpha": 65.45, "beta": 78.53, "gamma": 84.56}, "sites": [["Ni", "2i", 0.3611, 0.3135, 0.4505], ["Pd", "1a", 0, 0, 0], ["Se", "2i", 0.0989, 0.4632, 0.7406], ["Se", "2i", 0.4233, 0.0433, 0.2555]], "relaxed_in": "r²SCAN", "starting_structure": "a calculated one from the Alexandria database"}, "values": {"unscreened_plasma_energy_of_free_electrons_eV": 3.31, "least_unscreened_plasma_energy_over_polarisations_eV": 2.94, "polarisation_of_plasmon_and_onset": "in the direction in which the crystal conducts best", "lowest_plasmon_eV": 20.19, "interband_onset_eV": null, "reflectance_percent": {"450 nm": 49, "550 nm": 57, "633 nm": 58, "650 nm": 59}, "permittivity_at_633_nm": {"ε1": -5.5, "ε2": 17}, "interband_ε2": {"0.5 eV": 62, "0.75 eV": 46, "1 eV": 38, "1.25 eV": 29, "1.5 eV": 24, "2 eV": 17, "3 eV": 7.5, "5 eV": 4.7}, "plasmonic_quality_−ε1/ε2_at_633_nm": 0.32, "colour_CIELAB": {"L*": 80, "a*": -1, "b*": 7, "C*": 7}, "sunlight_absorbed_by_an_opaque_piece_percent": 41, "daylight_through_a_10_nm_film_percent": 31, "width_of_hyperbolic_range_eV": 0.0, "absorption_of_a_small_sphere_in_water_um2_per_um3": {"400 to 700 nm": 25, "700 to 1350 nm": 5.3}, "mean_interband_ε2_from_800_to_2500_nm": 38}, "ground_state": {"method": "r²SCAN", "program": "dft", "energy_above_hull_meV_per_atom": 39, "magnetic_order": "none"}, "notes_on_the_results": {"notes": ["The free electrons' plasma energy is 3.31 eV (3.6 at 29° from c, 3.4 at 35° from a and 2.9 at 56° from a). The plasmon is given for light polarised in the direction in which the crystal conducts best. That polarisation's ε₁ first rises through zero at 3.50 eV, but with an ε₂ of 7.1 that is too damped to count as a plasmon. The lowest zero that is sharp, or has little loss, is the plasmon at 20.19 eV.", "For light polarised in the direction in which the crystal conducts best, the ε₂ of the transitions between bands is already over 1 at 0.3 eV, the lowest energy that is looked at, so no onset is given. A clear window, in which it stays under 1 just above the plasmon, is looked for only where the plasmon lies under 5 eV.", "At 633 nm, depending on the polarisation, the reflectance runs from 53 to 62%, a contrast of 9 points.", "The absorption of a small sphere of it in water has no strong, clear peak between 0.5 and 5 eV, but rises to 68 μm² per μm³ by 5 eV. The sphere's plasmon needs ε₁ near −3.5 and a small ε₂.", "From 3.21 eV to 6.49 eV, ε₁ is negative for one polarisation and positive for another, and that is the widest of several such stretches. But to count as hyperbolic it has to be larger in size than ε₂ in both, and no such range is 0.05 eV wide. Within that stretch it comes nearest at 4.67 eV, where ε is −2.3 + 6.3i at 9° from c and 1.5 + 4.0i at 22° from a."]}, "run_times": {"this_property": ["r²SCAN single point with independent-particle optics (7 atoms, 504 k-points, 113 bands, k·p interpolation between the k-points): 79 s on 16 vCPUs (AMD EPYC)."]}}